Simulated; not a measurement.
{"formula": "InSAt", "space_group": "P2_1/c", "property": "relaxed structure and formation energy", "method": {"name": "r²SCAN+rVV10", "program": "our DFT code", "known_error": "On layered crystals in our tests, it missed measured formation enthalpies by 0.08 eV per atom and volumes by 1.9% on average."}, "notes": ["A learned potential took the relaxation's first steps, and DFT finished it. No distortion of lower symmetry was looked for, except any that an order of spins or orbitals brings, so the crystal may be unstable against one.", "The values with spin–orbit coupling rest on a further run, with no atom moved. All the others leave it out. In our tests on six compounds, our DFT code and VASP differed by 0.01 eV per atom on average in the coupling's effect on the formation energy.", "The hull is built from a list of measured and predicted phases of these elements, in the same method. Most of those were relaxed by a learned potential and then loosely by DFT, which in a few left the potential's cell as it was.", "Our list of phases has no other structure of this formula, so none was compared.", "Nearly all the compounds of At from which the hull is built are copies of like elements' compounds, so a missing competing phase is likelier than usual.", "Spin–orbit coupling, left out unless a result names it, is strong in At. In our r²SCAN tests it raised four astatides' formation energies by 0.2 eV per At atom, lowered KAtF₄'s by as much, and narrowed the astatides' gaps by up to 0.9 eV.", "Astatine has no stable isotope, so this crystal is radioactive.", "The gap in r²SCAN+rVV10 is typically 20 to 30% too narrow, by our tests.", "With spin–orbit coupling a gap in r²SCAN+rVV10 is usually too narrow, so it needn't be nearer the real one than the gap without."], "structure": {"cell": {"a": 8.438, "b": 7.199, "c": 7.638, "beta": 118.55}, "sites": [["In", "4e", 0.0614, 0.188, 0.3942], ["S", "4e", 0.1306, 0.6543, 0.9289], ["At", "4e", 0.3613, 0.1056, 0.1545]], "relaxed_in": "r²SCAN+rVV10", "before_relaxation": {"source": "a guess, made by putting other elements into another crystal's structure, with its cell estimated from like compounds, by learned potentials and a fit to DFT's volumes", "space_group": "P2_1/c", "cell": {"a": 8.542, "b": 7.252, "c": 7.61, "beta": 114.68}, "sites": [["In", "4e", 0.0771, 0.1777, 0.3893], ["S", "4e", 0.1122, 0.6682, 0.9187], ["At", "4e", 0.3576, 0.1218, 0.1588]]}}, "values": {"formation_energy_eV_per_atom": -0.587, "energy_above_hull_meV_per_atom": 27, "band_gap_eV": 1.64, "gap_is_direct": true, "least_direct_gap_eV": 1.64, "density_g_per_cm3": 5.82, "volume_Å3_per_atom": 33.96, "magnetic_order": "none", "formation_energy_with_spin_orbit_eV_per_atom": -0.549, "band_gap_with_spin_orbit_eV": 0.99, "least_direct_gap_with_spin_orbit_eV": 0.99, "dimensions_of_bonding": 2, "is_polar": false, "nearest_neighbours_Å": {"In–S": 2.49, "In–At": 2.78}, "neighbours": {"In": "3 S (1 at 2.49, 1 at 2.52 and 1 at 2.57 Å), 2 At at 2.78 and 3.81 Å and 1 In at 3.55 Å [2 more At at 4.52 to 4.54 Å]", "S": "3 In (1 at 2.49, 1 at 2.52 and 1 at 2.57 Å)", "At": "2 In at 2.78 and 3.81 Å (71° apart)"}, "lowest_mixture_of_other_formulas": [{"formula": "In2S3", "space_group": "I4_1/amd", "share_of_atoms": 0.556, "formation_energy_eV_per_atom": -0.772, "structure_is_from": "the Materials Project"}, {"formula": "InAt3", "space_group": "C2/m", "share_of_atoms": 0.444, "formation_energy_eV_per_atom": -0.417, "structure_is_by_analogy": true}], "energy_above_that_mixture_meV_per_atom": 27}, "notes_on_the_results": {"notes": ["Through its 3 S, In shares an edge with 1 In, and corners with 4 In (In–S–In 102 to 110°). That count leaves out At.", "The strongest bonds, judged by their lengths, form layers, and the shortest contact between those is S–At at 3.95 Å.", "The formation energy is relative to fcc In, orthorhombic S₈ and solid At₂ (a calculated form, as the solid has never been made).", "The relaxed crystal is itself among the listed phases, one built by analogy with a form of InTeI.", "No moments survive from a start with parallel spins.", "The band gap is direct, at Γ."]}, "run_times": {"relaxation_and_ground_state": ["The learned potential PET-MAD, first guess at the structure, which DFT may not use (12 atoms): 12 s on 4 vCPUs (AMD EPYC).", "Our DFT code, r²SCAN+rVV10 single point, 2 runs (12 atoms): 10 s (16 k-points) and 35 s (24 k-points, spin-polarised) on 4 vCPUs (AMD EPYC).", "Our DFT code, r²SCAN+rVV10 relaxation, unconverged (12 atoms, 24 k-points, 31 steps): 2.2 min on 16 vCPUs (AMD EPYC).", "Our DFT code, r²SCAN+rVV10 relaxation, 2 runs (12 atoms): 17 s (120 k-points, 2 steps) and 28 s (24 k-points, 5 steps) on 16 vCPUs (AMD EPYC).", "Our DFT code, r²SCAN+rVV10 single point with band energies (12 atoms, 24 k-points, bands at 73 k-points): 11 s on 16 vCPUs (AMD EPYC).", "Our DFT code, r²SCAN+rVV10 single point with band energies (12 atoms, 24 k-points, bands at 5 k-points): 13 s on 4 vCPUs (AMD EPYC).", "Our DFT code, r²SCAN+rVV10+SOC single point with band energies, 2 runs (12 atoms, 16 k-points): 74 s (bands at 12 k-points) and 5.6 min (with a search for the band edges over many further k-points) on 16 vCPUs.", "Together these used 2.7 vCPU-hours."]}}